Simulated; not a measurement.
{"fragment": "H", "formula": "H", "covered_by": "Me-amd*, 5 in the cell, or 3.2 a nm²", "abbreviations": {"Me-amd": "N,N'-dimethylacetamidinate, C4H9N2"}, "face": "CoSi(100)", "about": "Part of a network of reactions for the thermal atomic layer deposition of CoSi on itself. The slab was cut from the crystal at rev-vdW-DF2's lattice (a = 4.419 Å), and is 7.5 Å thick, with its lowest 50% of atoms held and Co and Si outermost. In rev-vdW-DF2 it had the lowest surface energy, by only 1 to 3%, of 29 endings of 6 low-index faces that aren't polar, each in its smallest cell, at chemical potentials midway between those of the film's equilibria with its two neighbouring solids. In rev-vdW-DF2's tests of this slab with Cl, CO and an adatom, a finer k-mesh than the energies' moved an energy of adsorption by up to 0.008 eV (0.5%), a wider cell (where the site was the same) by 0.005 eV (0.3%), and more held layers by 0.01 eV (0.7%), where the percentages are of those energies' mean size. The clean slab has no moment in rev-vdW-DF2, but r²SCAN+rVV10 has a magnetic state that is 20 meV an atom lower, which isn't used.", "method": "Plane-wave PAW DFT in our DFT code. rev-vdW-DF2 made the structures and vibrations, from starts that learned potentials proposed, and r²SCAN+rVV10, optB88-vdW and RPBE are single points on those structures. optB88-vdW is close kin to rev-vdW-DF2, so their agreement shows little. RPBE has no dispersion, so it binds large fragments too weakly, to the slab and to each other. A star marks what is adsorbed. Energies are electronic, with no zero-point energy unless they say so. PET-MAD ran with D3 dispersion. The slab is Co64Si64, with its lowest 64 atoms held, in a cell of 1.56 nm² by 25 Å, with a dipole correction. Its k-mesh is 2×2 shifted for structures and 2×2 shifted for energies, which are extrapolated from a Gaussian smearing of 0.2 eV. Each energy had a search for lower electronic states. rev-vdW-DF2's also tested for a magnet, and the other methods have spin only where it found one. In a bond or a structure the slab's atoms are marked (s) and the layer's (l), and z is from the slab's highest atom under the layer alone. Atoms count as bonded within 1.22 times the sum of their covalent radii plus 0.1 Å, and hollows of different stacking aren't told apart. Wavenumbers are with the slab held still, so by the reduced mass the stretch of a bond to one of its atoms is too low, by up to about half where that atom is much the lighter. The layer is held still too, so the stretch of a heavy atom's bond to one of its light atoms can be several times too low. The layer's copies are spectators, and whatever the equation names is added to them. Every structure has that same count, which stay whole on the slab but are arranged anew, and its energy is taken against the layer alone, as its own search arranged it, which needn't be the lowest way. What is added can squeeze the spectators into the rest of a small cell, which can cost more than on a wide face at this coverage. Only a metal atom that is added, bare or in a complex, may bond to spectators, and not if one of its ligands is their like. Any other bond to one counts as another species, and so as another step. Whether such a layer would form, or last at a process's temperature, isn't tested here.", "the_layer_alone_in_rev-vdW-DF2": {"copies_by_their_bonds": {"N to 1 Co; N to 1 Si": 5}}, "known_errors": ["Against 9 binding energies of H, O and small molecules on Ru, Rh and Ir, derived from measurements, the mean absolute error was 0.33 eV (29% of the mean size) in rev-vdW-DF2, 0.49 (43%) in r²SCAN+rVV10, 0.33 (29%) in optB88-vdW and 0.29 (25%) in RPBE. In rev-vdW-DF2, all of them were too strong. RPBE's error is mostly that of NH₃ and two alkanes, which it binds too weakly or not at all. In rev-vdW-DF2, 7 differences between them of over 0.2 eV (0.61 on average) were 25% off, and 100% had the right sign. So rev-vdW-DF2 missed our pass mark (0.2 eV and 25%, with differences under 50% off and 85% right in sign). Trends between faces are barely tested. No measured case had a halogen, a precursor or a large ligand, or was on Mo or a compound.", "That check is of clean faces. Among spectators only two values were checked, water's binding among O on Ru and CO's barrier to burning among O on Rh (with 0.44 of a layer, against the measured 0.5), and the mean absolute error was 0.18 eV (20% of the mean size) in rev-vdW-DF2, 0.33 (37%) in r²SCAN+rVV10, 0.18 (21%) in optB88-vdW and 0.27 (30%) in RPBE. These are too few for a pass.", "A lower arrangement may exist. A fragment that is no step's reactant has seldom had such a start.", "Of 161 random states and tops on covered faces, a search twice as long from another seed found one lower by over 0.1 eV for 29 (18%), by 1.12 eV at most, and only a higher one for 25. It found one for 1 of the 2 that had none.", "In 14 random cases with no spin in the narrower cells, VASP's r²SCAN+rVV10 gave the saddles' heights over their two ends within 0.008 eV of this program's on average (1.0% of their mean size), and 0.04 eV at worst."], "search": "The learned potential PET-MAD relaxed 72 starts, and then 32 changes to the lowest. Some were set aside, as a spectator broke up (12 starts); it bonded to a spectator (4 starts). Another learned potential relaxed the lowest again. DFT relaxed 5 of the proposed structures.", "reaction": "0.5 H2(g) → H*", "its_energy_eV": {"covered": {"rev-vdW-DF2": -0.36, "r²SCAN+rVV10": -0.46, "optB88-vdW": -0.36, "RPBE": -0.17, "range": "0.29 eV, 86% of their mean size (0.10 eV without RPBE)", "signs": "agree"}, "clean": {"rev-vdW-DF2": -0.22, "r²SCAN+rVV10": -0.29, "optB88-vdW": -0.19, "RPBE": -0.12}}, "rise_from_the_clean_face_eV": {"rev-vdW-DF2": -0.14, "r²SCAN+rVV10": -0.17, "optB88-vdW": -0.16, "RPBE": -0.06, "range": "0.11 eV, 83% of their mean size (0.03 eV without RPBE)", "signs": "agree"}, "in_rev-vdW-DF2": {"bonded": "H to 1 Co", "bonded_on_the_clean_face": "H to 1 Co and 1 Si", "bonds_to_the_slab_Å": {"H1–Co(s)": [1.51]}, "bader_charge_e": -0.26, "work_function_eV": {"the_layer_alone": 2.55, "with_it": 2.61}, "wavenumbers_cm-1": "410 448 1809", "to_the_nearest_spectators_Å": ["H1–H(l) 2.18", "H1–H(l) 2.47", "H1–H(l) 2.50"], "structure_Å": "H1 0.00 0.00 1.33; Co(s) -0.02 -0.20 -0.17; H(l) 1.17 1.74 1.91; H(l) -1.69 -1.43 2.42; H(l) -1.26 2.06 2.00"}, "notes": ["Some of the clean face's values are from a cell of another width."], "run_times": ["a search for a fragment's layers with the learned potential PET-MAD (248 atoms): 10,028 s on 16 vCPUs (AMD EPYC).", "anneals by molecular dynamics, and relaxations with a learned potential, and not DFT (203 atoms): 44 s on one shared H100.", "relaxations with a learned potential, and not DFT, 2 runs (203 to 204 atoms): 2 s each on one shared H100.", "rev-vdW-DF2 relaxation of a slab in our DFT code, 10 runs (203 to 204 atoms): 334 to 829 s each on 16 vCPUs (AMD EPYC, Intel Xeon).", "rev-vdW-DF2 single point on a slab in our DFT code, with a search for lower electronic states, 6 runs (203 to 204 atoms): 102 to 2,764 s each on 16 vCPUs (AMD EPYC, Intel Xeon).", "a search for a fragment's poses with the learned potential PET-MAD (129 atoms): 104 s on 16 vCPUs (Intel Xeon).", "a search for a fragment's poses among spectators with the learned potential PET-MAD (204 atoms): 1,348 s on 16 vCPUs (AMD EPYC).", "r²SCAN+rVV10 single point on a slab in our DFT code, with a search for lower electronic states, 3 runs (203 to 204 atoms): 281 to 494 s each on 16 vCPUs (AMD EPYC, Intel Xeon).", "optB88-vdW single point on a slab in our DFT code, with a search for lower electronic states, 3 runs (203 to 204 atoms): 55 to 65 s each on 16 vCPUs (AMD EPYC).", "RPBE single point on a slab in our DFT code, with a search for lower electronic states, 3 runs (203 to 204 atoms): 40 to 67 s each on 16 vCPUs (AMD EPYC).", "rev-vdW-DF2 force constants of an adsorbate by finite differences in our DFT code (204 atoms): 241 s on 16 vCPUs (AMD EPYC)."]}